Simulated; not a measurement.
{"material": "amorphous Sc₀.₉Y₀.₁O₁.₅ on GaN", "family": "amorphous insulators on GaN and silicon carbide", "design": {"channel": "GaN", "host": "Sc", "guest": "Y", "share": 0.1, "nitrogen": 0}, "what": "one cell of amorphous Sc₀.₉Y₀.₁O₁.₅", "formula": "Sc38Y4O63", "method": "Quenched from the melt with the learned potential PET-MAD, which also gave the vibrations, and relaxed with its cell in r²SCAN (our DFT code). The gap with vibrations is from one snapshot, so its difference from the gap at rest is noisy. A gap is at Γ. It passes over one filled level for every 20 anions, and up to as many empty ones that are spread over fewer than ten atoms. Our DFT code is version 0.2.0, and VASP is version 6.6.1, in our patched build r10. PET-MAD gives forces in two ways, as the gradient of its energy and by a quicker direct prediction, which needn't agree with it. This cell was quenched with the gradient, and the glasses in the method's own check against measurements with the direct forces. The optical permittivity is from r²SCAN in VASP.", "check_against_measurements": {"summary": "Barriers for holes were compared with 18 photoemission values from three groups, mostly of simple oxides on GaN. A change of insulator within one group's values was 0.63 eV off, against 1.03 eV for predicting no change, but among the metal oxides alone it was hardly better than predicting no change. Barriers for electrons failed the same check (1.6 eV off, no better than no change), and oxynitrides, the interface's own dipole and the other properties are unchecked.", "properties": {"barrier for holes": {"bar": "missed, with an error in a change of 0.63 eV, where 0.5 was allowed and predicting no change gives 1.03", "least_change_taken_as_resolved": "0.65 eV"}}, "failed": {"barrier for electrons": "an error in a change of 1.63 eV, against a bar of 0.50 and 1.60 for predicting no change"}}, "known_limit": "Against 12 measured cases on GaN and SiC, ten of this method's conduction edges were within about 0.8 eV, as often high as low. MgO's was about 3 eV too low, and that of an oxide of Al and Ti 1.5 eV too high. So a change in the barrier for electrons between insulators was no better than predicting none.", "caveats": ["By our own rule, a cell is partly crystallised if its cations' strongest Bragg peak is over half a perfect crystal's. Glassy ones have 0.15 to 0.4 of it, and some lie between.", "The hybrid's gaps of these glasses can miss those of real films by about 2 eV either way. Silica's is 9.9 eV against a measured 8.9 (Afanas'ev and Stesmans, 2000), and MgO's barriers on GaN are 2.3 eV for holes and 0.1 for electrons, against a measured 1.2 and 2.8 (Supardan and colleagues, 2019)."], "quench_ps": 13.8, "partly_crystallised": false, "density_g_cm3": 3.921, "optical_permittivity_zz": 4.22, "gap_ev": {"r2scan": 4.32, "hse06": 5.479, "dielectric_dependent_pbe0": 6.112, "dielectric_dependent_pbe0_with_vibrations": 5.983}, "cations": {"Sc": {"anions_around": 5.816, "median_bond_angstrom": 2.104}, "Y": {"anions_around": 7.0, "median_bond_angstrom": 2.363}}, "largest_force_left_ev_angstrom": 0.018, "structure_from_learned_potential": {"lattice_angstrom": [[10.951, 0.0, 0.0], [0.0, 10.951, 0.0], [0.0, 0.0, 10.951]], "sites_fractional": [["Sc", 0.1742, 0.7777, 0.7822], ["O", 0.7442, 0.3386, 0.3731], ["O", 0.61, 0.989, 0.1515], ["Sc", 0.683, 0.0517, 0.5693], ["Y", 0.8398, 0.8009, 0.3306], ["O", 0.1532, 0.7883, 0.5913], ["O", 0.7843, 0.4409, 0.5911], ["Sc", 0.5474, 0.5192, 0.0094], ["O", 0.7794, 0.5979, 0.2689], ["O", 0.3382, 0.858, 0.7427], ["O", 0.1618, 0.4332, 0.8894], ["O", 0.4548, 0.9733, 0.9544], ["O", 0.3322, 0.1649, 0.0853], ["O", 0.8551, 0.9936, 0.2704], ["Sc", 0.1842, 0.1633, 0.6517], ["Sc", 0.023, 0.3003, 0.1385], ["Sc", 0.2608, 0.2695, 0.9287], ["O", 0.4788, 0.4958, 0.6418], ["Sc", 0.2771, 0.7731, 0.2709], ["Sc", 0.5835, 0.6299, 0.2723], ["O", 0.4534, 0.6689, 0.9343], ["Sc", 0.4652, 0.6625, 0.7397], ["Sc", 0.483, 0.3316, 0.745], ["Sc", 0.8149, 0.6039, 0.0846], ["O", 0.0053, 0.4853, 0.3857], ["O", 0.8763, 0.672, 0.5078], ["O", 0.088, 0.2048, 0.0024], ["Sc", 0.6855, 0.3381, 0.1983], ["O", 0.5657, 0.9962, 0.6993], ["O", 0.7263, 0.4407, 0.0485], ["O", 0.9749, 0.482, 0.0854], ["O", 0.2852, 0.6106, 0.7694], ["Sc", 0.6431, 0.7482, 0.5375], ["Sc", 0.274, 0.5815, 0.9617], ["O", 0.8033, 0.9659, 0.7415], ["Sc", 0.4026, 0.0289, 0.7817], ["O", 0.6381, 0.6769, 0.0904], ["O", 0.8477, 0.2272, 0.168], ["O", 0.2101, 0.6688, 0.1296], ["Sc", 0.7349, 0.3278, 0.8978], ["Sc", 0.0771, 0.8144, 0.0687], ["O", 0.6996, 0.1623, 0.9921], ["Sc", 0.0761, 0.5753, 0.2232], ["Sc", 0.2996, 0.9803, 0.0659], ["Sc", 0.1933, 0.4615, 0.6953], ["Sc", 0.4344, 0.1812, 0.4747], ["O", 0.2221, 0.515, 0.5127], ["Sc", 0.0657, 0.0469, 0.8903], ["O", 0.0174, 0.8772, 0.7806], ["O", 0.4114, 0.8549, 0.1591], ["Sc", 0.6117, 0.3974, 0.5097], ["Sc", 0.8544, 0.8427, 0.8692], ["Sc", 0.0708, 0.6407, 0.5138], ["Sc", 0.1794, 0.0585, 0.3445], ["O", 0.1684, 0.9315, 0.1957], ["O", 0.8484, 0.1332, 0.5238], ["O", 0.6332, 0.8, 0.3401], ["O", 0.1133, 0.7113, 0.35], ["O", 0.5416, 0.4696, 0.1918], ["O", 0.4008, 0.6469, 0.3218], ["O", 0.0444, 0.2079, 0.3145], ["O", 0.1076, 0.6791, 0.9284], ["O", 0.7404, 0.2078, 0.7559], ["O", 0.234, 0.1097, 0.8292], ["O", 0.7066, 0.9074, 0.957], ["O", 0.5429, 0.2304, 0.1982], ["O", 0.5659, 0.0636, 0.4262], ["O", 0.9408, 0.9508, 0.0049], ["Sc", 0.5494, 0.8303, 0.0291], ["O", 0.2801, 0.2119, 0.3717], ["O", 0.1734, 0.4067, 0.2258], ["Sc", 0.7892, 0.0312, 0.0981], ["Y", 0.9567, 0.9589, 0.6087], ["O", 0.299, 0.3134, 0.7309], ["O", 0.4483, 0.3791, 0.4159], ["Y", 0.8999, 0.2789, 0.6599], ["O", 0.3357, 0.9312, 0.3797], ["O", 0.1213, 0.0332, 0.5107], ["O", 0.3722, 0.4268, 0.0141], ["O", 0.4792, 0.1922, 0.8678], ["O", 0.0948, 0.3151, 0.5866], ["O", 0.1862, 0.9075, 0.9485], ["O", 0.8533, 0.6535, 0.8945], ["Sc", 0.0048, 0.5266, 0.8976], ["Sc", 0.8233, 0.5781, 0.7081], ["O", 0.9429, 0.7259, 0.1582], ["O", 0.7702, 0.8935, 0.5128], ["Y", 0.3783, 0.3468, 0.2145], ["O", 0.5557, 0.2468, 0.597], ["Sc", 0.869, 0.163, 0.3422], ["O", 0.6668, 0.6823, 0.704], ["Sc", 0.4011, 0.5588, 0.4814], ["Sc", 0.8285, 0.5099, 0.4189], ["Sc", 0.1405, 0.3542, 0.4079], ["Sc", 0.5206, 0.9372, 0.3016], ["O", 0.62, 0.5768, 0.4504], ["O", 0.5933, 0.4322, 0.8525], ["O", 0.0265, 0.5666, 0.6964], ["O", 0.4517, 0.7396, 0.5624], ["Sc", 0.6755, 0.0534, 0.8329], ["O", 0.344, 0.0754, 0.6018], ["O", 0.8765, 0.4133, 0.8187], ["Sc", 0.3105, 0.8826, 0.5601], ["Sc", 0.5205, 0.1335, 0.0463], ["O", 0.0165, 0.1226, 0.7277]]}, "structure_after_r2scan": {"lattice_angstrom": [[11.035, 0.152, 0.082], [0.152, 10.526, -0.366], [0.082, -0.366, 11.217]], "sites_fractional": [["Sc", 0.1689, 0.7722, 0.7822], ["O", 0.7483, 0.344, 0.3784], ["O", 0.6087, 0.9881, 0.1448], ["Sc", 0.674, 0.0841, 0.5685], ["Y", 0.8209, 0.8119, 0.3337], ["O", 0.1464, 0.7882, 0.598], ["O", 0.7807, 0.4568, 0.6015], ["Sc", 0.5503, 0.5188, 0.017], ["O", 0.775, 0.5846, 0.2698], ["O", 0.3324, 0.8563, 0.7431], ["O", 0.1737, 0.4242, 0.8764], ["O", 0.4683, 0.969, 0.9403], ["O", 0.3411, 0.1663, 0.0894], ["O", 0.8446, 0.9963, 0.2659], ["Sc", 0.1794, 0.1585, 0.648], ["Sc", 0.0233, 0.2964, 0.1453], ["Sc", 0.2681, 0.2675, 0.9457], ["O", 0.482, 0.5075, 0.6431], ["Sc", 0.2862, 0.7683, 0.2627], ["Sc", 0.5843, 0.6356, 0.2833], ["O", 0.4552, 0.6666, 0.9369], ["Sc", 0.4489, 0.6886, 0.7454], ["Sc", 0.4785, 0.3477, 0.7431], ["Sc", 0.8204, 0.5934, 0.0903], ["O", 0.0022, 0.4864, 0.3838], ["O", 0.899, 0.7045, 0.4836], ["O", 0.1011, 0.2033, 0.0104], ["Sc", 0.6913, 0.3485, 0.2037], ["O", 0.5712, 0.976, 0.6838], ["O", 0.7233, 0.4262, 0.0441], ["O", 0.9778, 0.4741, 0.084], ["O", 0.2853, 0.6083, 0.7765], ["Sc", 0.6254, 0.7858, 0.5602], ["Sc", 0.2765, 0.5798, 0.9603], ["O", 0.8108, 0.9016, 0.7429], ["Sc", 0.4047, 0.0305, 0.7756], ["O", 0.6396, 0.6738, 0.1004], ["O", 0.8471, 0.2244, 0.1659], ["O", 0.2053, 0.6669, 0.1187], ["Sc", 0.738, 0.3013, 0.893], ["Sc", 0.0744, 0.8232, 0.0761], ["O", 0.7008, 0.1411, 0.9749], ["Sc", 0.0774, 0.5768, 0.2213], ["Sc", 0.3059, 0.9762, 0.0644], ["Sc", 0.198, 0.4589, 0.6834], ["Sc", 0.418, 0.2055, 0.4992], ["O", 0.225, 0.5102, 0.5085], ["Sc", 0.0723, 0.0505, 0.8874], ["O", 0.0274, 0.89, 0.7824], ["O", 0.4147, 0.8554, 0.1536], ["Sc", 0.6166, 0.4091, 0.5121], ["Sc", 0.884, 0.8189, 0.8786], ["Sc", 0.0747, 0.6429, 0.5054], ["Sc", 0.1811, 0.0554, 0.3486], ["O", 0.1758, 0.9364, 0.1942], ["O", 0.8484, 0.1367, 0.5165], ["O", 0.6171, 0.8163, 0.3465], ["O", 0.1375, 0.7057, 0.3501], ["O", 0.5416, 0.4737, 0.1913], ["O", 0.3997, 0.6359, 0.3229], ["O", 0.0437, 0.2027, 0.3158], ["O", 0.0756, 0.692, 0.9263], ["O", 0.743, 0.1713, 0.7427], ["O", 0.2359, 0.1191, 0.8222], ["O", 0.7246, 0.8853, 0.9605], ["O", 0.5543, 0.2347, 0.1876], ["O", 0.5518, 0.0866, 0.43], ["O", 0.9495, 0.9558, 0.0073], ["Sc", 0.5609, 0.8275, 0.0301], ["O", 0.2815, 0.2139, 0.3766], ["O", 0.1748, 0.4019, 0.2267], ["Sc", 0.79, 0.028, 0.0955], ["Y", 0.9519, 0.9445, 0.6109], ["O", 0.3186, 0.3043, 0.6637], ["O", 0.4594, 0.3833, 0.4175], ["Y", 0.9027, 0.2813, 0.6526], ["O", 0.3334, 0.9264, 0.3776], ["O", 0.1241, 0.0226, 0.5116], ["O", 0.3747, 0.4307, 0.0172], ["O", 0.4608, 0.2119, 0.8694], ["O", 0.0902, 0.3125, 0.5815], ["O", 0.1912, 0.9055, 0.9508], ["O", 0.8371, 0.633, 0.9022], ["Sc", 0.0045, 0.5196, 0.878], ["Sc", 0.7387, 0.5526, 0.7615], ["O", 0.9428, 0.7271, 0.1665], ["O", 0.7567, 0.91, 0.5136], ["Y", 0.3848, 0.3512, 0.2238], ["O", 0.5661, 0.2595, 0.6056], ["Sc", 0.8663, 0.1703, 0.3421], ["O", 0.6356, 0.7004, 0.7178], ["Sc", 0.3992, 0.5664, 0.4849], ["Sc", 0.8276, 0.5296, 0.432], ["Sc", 0.1374, 0.3535, 0.4066], ["Sc", 0.5139, 0.9579, 0.2984], ["O", 0.6291, 0.5949, 0.4592], ["O", 0.6153, 0.4402, 0.8418], ["O", 0.0428, 0.5646, 0.7026], ["O", 0.4393, 0.7472, 0.5602], ["Sc", 0.686, 0.0074, 0.8218], ["O", 0.3452, 0.0636, 0.6034], ["O", 0.8733, 0.3924, 0.8236], ["Sc", 0.2971, 0.8834, 0.5532], ["Sc", 0.5252, 0.1347, 0.0365], ["O", 0.0139, 0.1255, 0.7282]]}, "run_times": ["r²SCAN and HSE06 on the channel's crystal in our DFT code (4 atoms): 11 s on 16 vCPUs (Intel Xeon).", "melt and quench of the insulator on the channel with PET-MAD, 10 runs (287 atoms): 735 to 1,824 s each on 16 vCPUs (AMD EPYC, Intel Xeon).", "r²SCAN relaxation of the stack in our DFT code, 10 runs (377 atoms): 282 to 968 s each on 16 vCPUs (AMD EPYC, Intel Xeon).", "melt, quench and vibrations of the glass with PET-MAD, on its energy's gradient, 6 runs (105 atoms): 3,135 to 3,228 s each on 4 vCPUs (AMD EPYC).", "r²SCAN relaxation of the glass in our DFT code, 6 runs (105 atoms): 88 to 279 s each on 16 vCPUs (AMD EPYC, Intel Xeon).", "levels of the glass in our DFT code, once with HSE06 and twice with dielectric-dependent PBE0, 6 runs (105 atoms): 255 to 567 s each on 16 vCPUs (AMD EPYC, Intel Xeon)."]}